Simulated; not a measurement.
{"formula": "BiCuTe2", "space_group": "Pnma", "property": "spin–orbit splittings at the band edges", "method": {"name": "r²SCAN with spin–orbit coupling", "program": "dft", "known_error": "In our tests on 11 semiconductors with no atom heavier than tellurium, r²SCAN's split-off energies were typically 5% under the measured ones (in Carrier and Wei, arXiv:cond-mat/0403409), while its gaps are usually too narrow, and its spin splittings have had only one test against measurement (Sakano et al., arXiv:1205.3005)."}, "notes": ["The bands, and so the gap, were made self-consistent with spin–orbit coupling, with no atom moved.", "The crystal has an inversion, which with time reversal keeps every level twofold, so no band's spins are split.", "Coordinates of k are in the reciprocal axes of the conventional cell.", "The remaining notes are on the crystal's structure and ground state.", "The ground state's band edges weren't searched for again with spin–orbit coupling, so its gap with that may be too wide. The ground state's two gaps alone don't show whether spin–orbit coupling has inverted the bands.", "r²SCAN+rVV10 puts Cu's and Ag's filled d levels too high, so such a compound's gap is typically 0.6 to 1.1 eV too narrow, and can close.", "With spin–orbit coupling a gap in r²SCAN+rVV10 is usually too narrow, unless the bands are inverted, so it needn't be nearer the real one than the gap without."], "caution": "Some of these results are doubtful; see the notes after them.", "structure": {"cell": {"a": 6.949, "b": 4.354, "c": 15.689}, "sites": [["Bi", "4c", 0.224, 0.25, 0.0514], ["Cu", "4c", 0.2605, 0.25, 0.827], ["Te", "4c", 0.127, 0.25, 0.3981], ["Te", "4c", 0.3939, 0.25, 0.6741]], "relaxed_in": "r²SCAN+rVV10", "starting_structure": "a calculated one, made by putting other elements into a structure from the Materials Project or the Crystallography Open Database and relaxing it with the learned potential PET-OMat"}, "values": {"r²SCAN_gap_without_the_coupling_eV": 0.38, "r²SCAN_gap_with_the_coupling_eV": 0.15, "valence_top_at": "near k = (0, 0.02, 0.5)", "conduction_bottom_at": "near k = (0.48, 0.42, 0.5)", "valence_spin_splitting_meV": 0, "valence_spin_splitting_coefficient_α_eV_Å": 0, "conduction_spin_splitting_meV": 0, "conduction_spin_splitting_coefficient_α_eV_Å": 0}, "ground_state": {"method": "r²SCAN+rVV10", "program": "dft", "energy_above_hull_meV_per_atom": 50, "magnetic_order": "none"}, "notes_on_the_results": {"notes": ["In so narrow a gap the coupling may have inverted the bands, which this calculation doesn't check.", "Without the coupling, neither edge is a threefold level that lies clear of the other bands, so no split-off energy is given.", "The remaining notes are on the crystal's structure and ground state.", "Learned potentials relaxed some other structures of this formula and put them higher, and DFT didn't calculate them, so one may still be lower."]}, "run_times": {"this_property": ["r²SCAN single point, 2 runs (16 atoms): 19 s (24 k-points) and 23 s (84 k-points) on 4 vCPUs (Intel Xeon).", "r²SCAN single point with band energies, 3 runs (16 atoms, 48 k-points): from 44 s (bands at 8 k-points) to 1.9 min (bands at 26 k-points) on 4 vCPUs, summing to 4.2 min.", "r²SCAN+SOC single point with band energies (16 atoms, 30 k-points, with a search for the band edges over many further k-points): 38 s on 16 vCPUs (AMD EPYC).", "Together these used 30 vCPU-minutes."]}}